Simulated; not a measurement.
{"formula": "Ge", "space_group": "Fd-3m", "property": "point defect", "of": {"defect": "interstitial Co"}, "method": {"name": "DD-RSH-CAM supercell at one k-point, with the atoms relaxed from where r²SCAN left them after a search in PBEsol, and corrected for its size, with r²SCAN's changes of energy in a larger supercell of 128 atoms", "program": "VASP 6.6.1, with our DFT code for the band gap and the permittivities, and pydefect 0.10.1 for the correction", "known_error": "Only four levels of V to Ni in semiconductors were checked, which were 0.5 eV from measured ones on average and up to 1.2; those tests had no larger supercell and no relaxation in the hybrid. This method failed a later check on impurities in Ge, which was that check's only host with a gap under 1 eV. It missed 3 of 7 measured levels, and we allowed at most a fifth. With each missed one put at a band edge, it was off by 30% of the gap on average, and a guess of mid-gap by 38%. That leaves out 23 more, which it hadn't settled or hadn't been run for."}, "notes": ["VASP then relaxed the perfect cell and eight of the defect's structures in DD-RSH-CAM, on the same lattice. The perfect cell's atoms hardly moved. The valence-band top is the perfect cell's highest level, moved by r²SCAN's step from its k-point to the true top, and the gap of 0.7 eV is DD-RSH-CAM's by our DFT code. DD-RSH-CAM's share of exact exchange falls from 100% at short range to 6% at long range, which is the inverse of the crystal's electronic permittivity, and is half way between at 0.4 Å.", "Where Co has a partly filled d or f shell, its levels are less sure, since its starting structures and spins come from semilocal functionals, and a hybrid too can misplace such a shell.", "Only its likeliest places were calculated, so a lower one may have been missed. Only the nearest neighbours are listed, so longer bonds may be left out."], "caution": "Some of these results are doubtful; see the notes after them.", "structure": {"origin_choice": 2, "cell": {"a": 5.673}, "sites": [["Ge", "8a", 0.125, 0.125, 0.125]], "relaxed_in": "r²SCAN", "starting_structure": "a measured one from the Crystallography Open Database"}, "values": {"host_band_gap_eV": 0.69, "stable_charges": [1, 0], "further_charges_may_be_stable": true, "transition_levels": [{"charges": "+1/0", "above_valence_band_eV": null, "below_conduction_band_eV": null}]}, "ground_state": {"method": "r²SCAN", "program": "our DFT code", "energy_above_hull_meV_per_atom": 0, "magnetic_order": "none"}, "notes_on_the_results": {"notes": ["Charges from +3 to −3 were calculated, in a supercell of 54 atoms whose images lie 12.0 Å apart. There, at one mean-value k-point, away from Γ, VASP relaxed 26 defect structures with PBEsol, and then, with r²SCAN, the best at each charge that the defect held. A relaxation stops, often at its first step in the second functional, once it is predicted to gain under 4 meV more in the first or 8 meV in the second, and that gain is counted. One that runs out of steps may have up to 50 meV left. The size correction (after Kumagai and Oba) uses a static permittivity of 17.5. Across a direct gap of only 0.37 eV that permittivity may be too large, and so the correction too small.", "With r²SCAN, VASP also relaxed the states that are stable or nearly so in a larger supercell, of 128 atoms whose images lie 16.0 Å apart, and corrected them likewise. That changed their energies by +0.03 eV at +2, −0.01 eV at +1, −0.16 eV at 0 and +0.09 eV at −1. DD-RSH-CAM wasn't run in that cell, and its energies at those charges are given the same changes. A still larger cell might move a level by up to as much again, either way.", "As the Fermi level rises through the gap, the defect's charge goes from +1 to 0. (+1/0) isn't settled: at a charge of 0, a further electron may well be held like the one before it, but this method can't show by how much. It isn't known whether the defect can turn negative.", "Counting from the valence-band top, the study from r²SCAN's energies, in HSE06's gap of 0.8 eV, has (+1/0) at 0.55 eV. That puts (+1/0) 0.22 eV below HSE06's conduction-band bottom.", "At a charge of +1, with two unpaired electrons and 95% of the atoms' spin on one Co, it has 10 Ge at 2.48 to 2.91 Å.", "In DD-RSH-CAM some of the charge is in a band at a charge of +3, +2 and −1, so those are left out.", "The defect's own relaxation in DD-RSH-CAM gained 0.04 eV at +1, 0.28 eV at 0, 0.20 eV at −2 and 0.22 eV at −3.", "These further numbers aren't settled. By DD-RSH-CAM's own states, at +3, +2, +1, 0, −1, −2 and −3, (+1/0) lies 0.68 eV inside the conduction band. The energy of so spread an electron depends on the cell. At its one k-point, the perfect crystal's lowest empty level lies 0.71 eV above the conduction-band bottom, and the electron gains up to 0.10 eV by exchange with itself.", "The functionals r²SCAN, HSE06 and DD-RSH-CAM agree that this defect can turn positive (a donor level), and that it is stable at a charge of +1 and 0. A level counts here however deep it is, and needn't dope the crystal. Further charges may be stable in HSE06 and DD-RSH-CAM. No level has a value in two of them. These results aren't independent: each hybrid starts from r²SCAN's structures and spins and tries no other charge, and r²SCAN takes HSE06's band edges.", "Across a series of dopants between the atoms in this crystal, r²SCAN, HSE06 and DD-RSH-CAM mostly agree on the trend of the levels that all three give as values. Among 8 dopants, 22 pairs of those levels have the same charges and lie at least 5% of the gap apart in some functional, and all three put 20 of these pairs in the same order. That leaves out any level that one of them doesn't settle, on which they may agree less. On whether a dopant can turn positive, negative, both or neither anywhere in the gap, they agree for 12 of the 14 whose stable charges all three give.", "The remaining notes are on the crystal's structure and ground state.", "In r²SCAN, a gap as narrow as this crystal's is often half the real one, or less."]}, "run_times": {"this_property": ["Our DFT code, r²SCAN DFPT permittivity and Born charges with their ground state (2 atoms, 9×9×9 k-mesh, further k-points of its own for the field's response): 17 s on 4 vCPUs (Intel Xeon).", "Our DFT code, RPA@r²SCAN dielectric matrix at one q-point with its ground state (2 atoms, 2×2×2 k-mesh, 410 empty bands, 150 eV screening cutoff): 4 s on 4 vCPUs (Intel Xeon).", "Our DFT code, DD-RSH-CAM single point (2 atoms, 7×7×7 k-mesh): 5 s on 16 vCPUs (AMD EPYC).", "Our DFT code, DD-RSH-CAM's screened stand-in single point with band energies (2 atoms, 7×7×7 k-mesh, bands at 3 k-points): 13 s on 16 vCPUs (AMD EPYC).", "Our DFT code, r²SCAN single point (2 atoms, 6×6×6 k-mesh): 4 s on 4 vCPUs (Intel Xeon).", "Our DFT code, HSE06 single point with band energies (2 atoms, 7×7×7 k-mesh, bands at 3 k-points): 10 s on 16 vCPUs (AMD EPYC).", "Our DFT code, r²SCAN single point with band energies (2 atoms, 7×7×7 k-mesh, bands at 4 k-points): 5 s on 4 vCPUs (Intel Xeon).", "Our DFT code, r²SCAN DFPT Γ-point phonons, permittivity and Born charges with their ground state (2 atoms, 9×9×9 k-mesh, further k-points of its own for the field's response): 20 s on 4 vCPUs (Intel Xeon).", "pydefect, finite-size charge corrections, 44 runs: 2 to 4 s each on 4 vCPUs, summing to 2.1 min.", "Its runs, timed or not, include those on the perfect crystal, and the semilocal search for the defect's structures."]}}